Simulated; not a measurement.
{"formula": "CaPbMgO4", "space_group": "Imma", "property": "refractive index and optical absorption", "method": {"name": "r²SCAN by independent particles, moved to HSE06's gap, without excitons, local fields, phonons or spin–orbit coupling", "program": "dft", "known_error": "In our tests on 54 crystals with direct gaps over 1.2 eV, it missed the refractive index measured below the gap by 3% on average, while Abbe numbers were about a quarter too high, and absorption near the edge was often only half the measured."}, "notes": ["If p, d or f levels of Pb form a band edge, spin–orbit coupling mixes them, which can brighten a weak or forbidden transition, though not one that parity forbids, and can shrink the spread between polarisations.", "The onsets share the error of HSE06's gap. In our tests on 150 semiconductors to which it gave 1 to 4 eV, HSE06 missed the measured gap by 0.3 eV on average, and was up to about 1 eV too narrow in ionic ones.", "The remaining notes are on the crystal's structure and ground state.", "The gap in r²SCAN is typically 20 to 30% too narrow, by our tests."], "values": {"refractive_index_at_long_wavelengths": 1.96, "electronic_permittivity": 3.83, "refractive_index_at_589_nm": 2.03, "refractive_index_at_589_nm_by_polarisation": {"along a": 1.95, "along b": 2.04, "along c": 2.09}, "birefringence_at_long_wavelengths": 0.12, "birefringence_at_589_nm": 0.137, "abbe_number": null, "onset_of_direct_absorption_at_1_per_μm_eV": 3.16, "onset_above_band_gap_eV": 0.56, "onset_of_direct_absorption_at_10_per_μm_eV": 3.89, "direct_absorption_at_589_nm_per_μm": 0, "efficiency_of_an_ideal_solar_cell_0.5_μm_thick_by_direct_absorption_percent": 2.5}, "structure": {"cell": {"a": 6.483, "b": 6.674, "c": 8.992}, "sites": [["Ca", "4e", 0, 0.25, 0.6352], ["Pb", "4a", 0, 0, 0], ["Mg", "4c", 0.25, 0.25, 0.25], ["O", "8h", 0, 0.0354, 0.2351], ["O", "8i", 0.2264, 0.25, 0.0123]], "relaxed_in": "r²SCAN", "starting_structure": "a calculated one from the Alexandria database"}, "ground_state": {"method": "r²SCAN", "program": "dft", "energy_above_hull_meV_per_atom": 65, "magnetic_order": "none"}, "notes_on_the_results": {"notes": ["Every transition is moved up by 0.80 eV, which makes the least direct gap 2.60 eV, as in HSE06. That is also its band gap.", "The transition across r²SCAN's least direct gap, at Γ, is forbidden or nearly so: its Kane energy 2|p|²/m is under 0.01 eV. The first transition at that point whose mean Kane energy is 1 eV or more lies 0.55 eV higher.", "Direct absorption that is under 1 per μm, but can still matter in a thick piece, begins at the least direct gap of 2.60 eV.", "Some polarisation reaches 1 per μm at 3.13 eV, and at 3.42 eV all of them do, a spread of 0.29 eV. By axis, it is first reached at 3.13 eV along a, 3.16 eV along b and 3.42 eV along c.", "Up to 10 eV, the mean ε₂, smoothed by 0.1 eV, has peaks of 2.1 at 4.6 eV, 2.5 at 5.9 eV, 4.5 at 7.3 eV and 5.0 at 8.3 eV.", "The mean index rises by 0.0609 from 656 to 486 nm, for an Abbe number of 16.9, which doesn't count, since the crystal absorbs at or near those wavelengths.", "Sunlight (AM1.5G) offers 5.1 mA/cm² above the band gap of 2.60 eV, of which a film 500 nm thick on a mirror, with no reflection at its front, absorbs 1.2. With only the radiative loss of a perfect absorber with that gap, a film's efficiency would be 2.5%."]}, "run_times": {"this_property": ["HSE06 single point with band energies (14 atoms, 48 k-points, bands at 3 k-points): 23 s on 16 vCPUs (Intel Xeon).", "r²SCAN single point with independent-particle optics (14 atoms, 108 k-points, 111 bands, k·p interpolation between the k-points): 72 s on 4 vCPUs (Intel Xeon).", "r²SCAN single point with independent-particle optics (14 atoms, 108 k-points, 1 k-point for the optics, 31 empty bands): 32 s on 4 vCPUs (Intel Xeon).", "Together these used 13 vCPU-minutes."]}}